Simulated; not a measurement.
{"property": "hyperfine couplings of a paramagnetic defect, as ESR and ENDOR would see them", "host": "rutile TiO₂", "formula": "TiO2", "defect": "Mn on a site of Ti", "symbol": "Mn_Ti", "charge": 0, "spin_S": "3/2", "method": "Every coupling is calculated by DFT, and not measured, in the plane-wave PAW program VASP 6.6.1 (a patched build), with the tensors as in Szász, Hornos, Marsman and Gali (Phys. Rev. B 88, 075202). Each is under its method's name: the screened hybrid HSE06; DD-PBE0, an unscreened hybrid with a share of 1/ε∞ = 0.143 of exact exchange (with ε∞ from r²SCAN in our DFT code); the meta-GGA r²SCAN; or the GGA PBEsol. With less exact exchange a trapped carrier tends to spread further. The cell has 144 sites, on r²SCAN's lattice from our DFT code, with the Γ point alone, a cutoff of 400 eV and the PAW files Mn_pv, O and Ti_sv. The starting structure and the spin came from an earlier search over sites, shapes and spins, in r²SCAN and HSE06 in our DFT code. HSE06 relaxed it at that spin, aiming at forces under 0.05 eV/Å. Each method was then made self-consistent at that one structure and spin, from HSE06's orbitals. The contact term includes VASP's perturbative term for the core's polarisation at Mn, O and Ti, which VASP finds with a GGA's potential in every method. No zero-field splitting is given, since this method can't give one for spins on heavier atoms or on separate anions. The calculation is scalar-relativistic, with no spin–orbit coupling, and so has no g shift and no orbital term. It has no vibrations either. Nuclear spins, moments and abundances are from EasySpin's table, after Stone (IAEA INDC(NDS)-0658 and 0650).", "lab_check": "For transition-metal guests' own nuclei, the method missed its check against 28 measured couplings: HSE06's median error in a coupling's size was 39%, with 8 within 30%. DD-PBE0's was 39%, r²SCAN's 51% and PBEsol's 48%. Even the 16 d³ and d⁵ ions of V to Fe, which have little orbital moment, were all too small in size in HSE06, by 30 to 57%. The 5 d⁷ and d⁸ ions of Co, Ni and Cu, whose orbital term is left out, were all too large, by 15 to 216%. For nuclei other than transition-metal guests' own, the method passed its check against 73 measured couplings of 45 centres: HSE06's median error in a coupling's size was 7%, with 65 within 30%. DD-PBE0's was 7%, r²SCAN's 10% and PBEsol's 19%. HSE06's median error in 16 measured quadrupole couplings' sizes was 8%, and 58 of 71 centres had the point group of their source's model. Signs weren't checked, and many of the measured values were read from abstracts or from others' tables. Another 8 measured centres have no finished calculation.", "known_error": "In tests in HSE06 on a few centres, the largest coupling of the atom with the most spin changed by up to 7% in a cell twice as large (5 centres, in SiC, AlN, Si₃N₄ and HfO₂), by up to 3% with a higher cutoff and finer grids (9 centres), and by under 1% when relaxed further (10). In the first two of those tests, weaker couplings changed by up to 11% and 6%. All of those were at the Γ point. For five more centres in smaller cells of InGaZnO₄, In₂O₃ and ZnO, three of them at a mean-value point, the higher cutoff and finer grids changed none by over 4%. In narrower gaps the spin reaches further, and the errors are larger: for Se⁺ in Si, in PBEsol, 512 sites on a mesh changed the nearest Si's coupling by about 20%, and a weaker one by over a factor of two. Each PAW file was tested on a few small radicals or free ions, against all-electron X2C in PySCF in the same functional, with the coupling's operator by our own code. Each isotope below has VASP's error in a for the worst test with s-like spin, and for the worst with pure p or d spin, whose a comes from polarisation alone, where there was such a test. Those errors are percentages of the all-electron HSE06 value, and a positive one lies on the side away from zero. With p or d spin, much of r²SCAN's and PBEsol's difference from HSE06 in a is this error in the core's treatment, so b and the atoms' spins compare the functionals more fairly. The field gradients weren't tested in that way. Quadrupole couplings of B, Zn, Ga, Ge and In may be somewhat off. Searching 47 defects again, with three times the random moves, found a state that was over 0.1 eV lower at 5 of their 154 stable charges (3%), all in oxides.", "definitions": "Couplings are for H = S·A·I, with the state's whole spin S, and include the sign of the isotope's magnetic moment. The isotropic part a is the contact term. The axial part b is half of the dipolar principal value of largest size, so an axial tensor has a + 2b along its axis and a − b across it. At g = 2, 28.0 MHz splits a line by 1 mT. Vzz is the electric field gradient's principal value of largest size, and η is |Vxx − Vyy|/|Vzz|. In the methods other than HSE06, b and Vzz are from the principal values whose axes lie nearest to HSE06's. An atom's spin is the net spin, in electrons, of all the space that is nearer to it than to any other atom, so a vacancy's is shared among its neighbours. The parts by angular momentum are those within its PAW sphere, which misses much of a diffuse orbital and can take in some of a neighbour's. Places are in Å from the defect's middle. They and the axes are in the Cartesian frame of the primitive cell below. A small v is a vacancy.", "notes": ["Spin lies in the d shell of Mn. Except in high-spin d⁵ and octahedral d³, the missing orbital term can change its couplings by up to a factor of three, or even their sign."], "structure_in_HSE06": {"in_words": "One Mn lies on a 6-fold site of Ti, with 6 O at 1.90 to 1.93 Å.", "atoms_as_element_x_y_z_spin": ["Mn 0.00 0.00 0.00 2.95", "O 0.88 -0.88 -1.44 0.01", "O -0.88 0.88 -1.44 0.01", "O -0.88 0.88 1.44 0.01", "O 0.88 -0.88 1.44 0.01", "O 1.36 1.37 0.00 -0.01", "O -1.37 -1.37 0.00 -0.01"]}, "spin_on_all_atoms_by_element": {"HSE06": {"Mn": 2.95, "O": 0.01, "Ti": 0.04}, "DD-PBE0": {"Mn": 2.83, "O": 0.11, "Ti": 0.06}, "r²SCAN": {"Mn": 2.8, "O": 0.14, "Ti": 0.06}, "PBEsol": {"Mn": 2.65, "O": 0.25, "Ti": 0.1}}, "isotopes": {"⁵⁵Mn": {"I": "5/2", "γ/2π_MHz/T": 10.529, "Q_barn": 0.33, "natural_abundance_percent": 100.0, "tests_on_radicals": {"with pure d spin": {"all_electron_a_in_HSE06_MHz": -291, "VASP's_error_percent": {"HSE06": -9, "r²SCAN": 13, "PBEsol": 0}}}}, "¹⁷O": {"I": "5/2", "γ/2π_MHz/T": -5.774, "Q_barn": -0.0256, "natural_abundance_percent": 0.038, "tests_on_radicals": {"with s-like spin": {"all_electron_a_in_HSE06_MHz": -275, "VASP's_error_percent": {"HSE06": 3, "r²SCAN": 15, "PBEsol": 6}}, "with pure p spin": {"all_electron_a_in_HSE06_MHz": -58.8, "VASP's_error_percent": {"HSE06": 5, "r²SCAN": 69, "PBEsol": 19}}, "VASP's_error_in_b_in_HSE06_percent": 2}}, "⁴⁷Ti": {"I": "5/2", "γ/2π_MHz/T": -2.404, "Q_barn": 0.302, "natural_abundance_percent": 7.44, "tests_on_radicals": {"with pure d spin": {"all_electron_a_in_HSE06_MHz": 54.8, "VASP's_error_percent": {"HSE06": 21, "r²SCAN": -7}}, "with s-like spin": {"all_electron_a_in_HSE06_MHz": -40.1, "VASP's_error_percent": {"HSE06": -18, "r²SCAN": 28, "PBEsol": -20}}, "VASP's_error_in_b_in_HSE06_percent": 6}}}, "about_the_shells": "No symmetry was imposed on the runs. The approximate point group has those of the crystal's operations that keep the nearby atoms within 0.07 Å (0.2 Å in a flexible network, if its bonds match), and the main spins and their couplings within 15%, in HSE06 or on a mesh if one was run. Spins and tensors are averaged over it, since the supercell and its k-point often have less symmetry than the defect. Where they split like nuclei by more than that, the group found is too low. A shell is the nuclei of one element that lie about as far from the defect's middle and whose principal values match within about 5% of the largest, by symmetry or by chance. Its values are their mean, and its place, neighbours and axis are those of one of them. Only the defect's own atoms, those with the most spin and the most strongly coupled are given, and none that lies nearly as close to the defect's image in the next cell. The values are for one frozen structure, whose spin can be gathered on fewer atoms than ESR finds. A real centre that hops or tunnels between like distortions shows their average, and one on another of the host's sites may differ.", "approximate_point_group": "D2h", "shells": [{"nucleus": "⁵⁵Mn", "count": 1, "role": "the defect's own and the one with the most spin in HSE06", "place_Å": "0.00 0.00 0.00", "neighbours": "6 O at 1.90 to 1.93 Å", "spin_on_each_atom": {"HSE06": 2.946, "DD-PBE0": 2.835, "r²SCAN": 2.801, "PBEsol": 2.653}, "spin_in_its_sphere_in_HSE06": {"s": 0.016, "p": 0.029, "d": 2.91}, "isotropic_a_MHz": {"HSE06": -128, "DD-PBE0": -125, "r²SCAN": -112, "PBEsol": -118}, "core's_part_of_a_in_HSE06_MHz": -254, "axial_b_MHz": {"HSE06": 3.05, "DD-PBE0": 2.77, "r²SCAN": 2.07, "PBEsol": 2.43}, "principal_values_in_HSE06_MHz": [-132, -131, -122], "axis_of_b_in_HSE06": "0.71 -0.71 0.00", "quadrupole_coupling_eQVzz/h_MHz": {"HSE06": 15.8, "DD-PBE0": 14.3, "r²SCAN": 14.0, "PBEsol": 11.8}, "η_in_HSE06": 0.28}, {"nucleus": "¹⁷O", "count": 2, "place_Å": "-1.37 -1.37 0.00", "from_the_nearest_atom_with_the_most_spin_Å": 1.93, "neighbours": "1 Mn at 1.93 Å and 2 Ti at 1.94 to 1.99 Å", "spin_on_each_atom": {"HSE06": -0.009, "DD-PBE0": 0.002, "r²SCAN": 0.006, "PBEsol": 0.016}, "spin_in_its_sphere_in_HSE06": {"s": -0.001, "p": -0.018}, "isotropic_a_MHz": {"HSE06": 2.98, "DD-PBE0": 2.16, "r²SCAN": 0.88, "PBEsol": 1.86}, "core's_part_of_a_in_HSE06_MHz": -0.78, "axial_b_MHz": {"HSE06": 2.43, "DD-PBE0": 2.14, "r²SCAN": 1.96, "PBEsol": 1.87}, "principal_values_in_HSE06_MHz": [7.83, 1.36, -0.26], "axis_of_b_in_HSE06": "0.71 0.71 0.00", "quadrupole_coupling_eQVzz/h_MHz": {"HSE06": -4.37, "DD-PBE0": -4.13, "r²SCAN": -4.0, "PBEsol": -3.7}, "η_in_HSE06": 0.5}, {"nucleus": "¹⁷O", "count": 4, "place_Å": "-0.88 0.88 1.44", "from_the_nearest_atom_with_the_most_spin_Å": 1.9, "neighbours": "1 Mn at 1.90 Å and 2 Ti at 1.93 to 2.00 Å", "spin_on_each_atom": {"HSE06": 0.006, "DD-PBE0": 0.022, "r²SCAN": 0.026, "PBEsol": 0.043}, "spin_in_its_sphere_in_HSE06": {"s": -0.001, "p": -0.005}, "isotropic_a_MHz": {"HSE06": 0.54, "DD-PBE0": 0.16, "r²SCAN": -1.32, "PBEsol": 0.33}, "core's_part_of_a_in_HSE06_MHz": -0.09, "axial_b_MHz": {"HSE06": 3.4, "DD-PBE0": 3.09, "r²SCAN": 2.81, "PBEsol": 2.86}, "principal_values_in_HSE06_MHz": [7.35, -3.87, -1.85], "axis_of_b_in_HSE06": "-0.40 0.40 0.83", "quadrupole_coupling_eQVzz/h_MHz": {"HSE06": -4.09, "DD-PBE0": -3.84, "r²SCAN": -3.74, "PBEsol": -3.4}, "η_in_HSE06": 0.75}, {"nucleus": "⁴⁷Ti", "count": 2, "place_Å": "-0.02 0.00 2.93", "from_the_nearest_atom_with_the_most_spin_Å": 2.93, "neighbours": "6 O at 1.93 to 1.99 Å", "spin_on_each_atom": {"HSE06": 0.005, "DD-PBE0": 0.006, "r²SCAN": 0.006, "PBEsol": 0.01}, "spin_in_its_sphere_in_HSE06": {"s": 0.002, "p": 0.001, "d": 0.004}, "isotropic_a_MHz": {"HSE06": -2.06, "DD-PBE0": -2.23, "r²SCAN": -2.44, "PBEsol": -2.56}, "core's_part_of_a_in_HSE06_MHz": 0.05, "axial_b_MHz": {"HSE06": -0.28, "DD-PBE0": -0.28, "r²SCAN": -0.28, "PBEsol": -0.3}, "principal_values_in_HSE06_MHz": [-2.62, -1.94, -1.64], "axis_of_b_in_HSE06": "0.00 0.00 1.00", "quadrupole_coupling_eQVzz/h_MHz": {"HSE06": -21.4, "DD-PBE0": -20.5, "r²SCAN": -20.3, "PBEsol": -18.2}, "η_in_HSE06": 0.09}, {"nucleus": "⁴⁷Ti", "count": 4, "place_Å": "-2.28 2.31 1.47", "from_the_nearest_atom_with_the_most_spin_Å": 3.56, "neighbours": "6 O at 1.92 to 2.00 Å", "spin_on_each_atom": {"HSE06": 0.005, "DD-PBE0": 0.006, "r²SCAN": 0.007, "PBEsol": 0.009}, "spin_in_its_sphere_in_HSE06": {"d": 0.005}, "isotropic_a_MHz": {"HSE06": -0.29, "DD-PBE0": -0.37, "r²SCAN": -0.47, "PBEsol": -0.51}, "core's_part_of_a_in_HSE06_MHz": 0.09, "axial_b_MHz": {"HSE06": -0.12, "DD-PBE0": -0.13, "r²SCAN": -0.13, "PBEsol": -0.14}, "principal_values_in_HSE06_MHz": [-0.54, -0.2, -0.15], "axis_of_b_in_HSE06": "-0.64 0.64 0.43", "quadrupole_coupling_eQVzz/h_MHz": {"HSE06": -21.1, "DD-PBE0": -20.3, "r²SCAN": -20.2, "PBEsol": -18.3}, "η_in_HSE06": 0.76}], "agreement_between_methods": {"about": "Each is against HSE06. The overlap is 1 − Σ|s − s′|/Σ(|s| + |s′|) over all atoms, and is 1 where their spins are the same. The counts and the mean are over the shells above that have a principal value of 5 MHz or more in HSE06, and the mean is of the changes' sizes, in the principal value whose axis lies nearest to that of HSE06's largest.", "DD-PBE0": {"overlap_of_the_atoms'_spins": 0.96, "shells_with_the_same_sign_of_a": "3 of 3", "same_strongest_shell": true, "mean_change_in_the_largest_principal_value_percent": 11}, "r²SCAN": {"overlap_of_the_atoms'_spins": 0.95, "shells_with_the_same_sign_of_a": "2 of 3", "same_strongest_shell": true, "mean_change_in_the_largest_principal_value_percent": 31}, "PBEsol": {"overlap_of_the_atoms'_spins": 0.9, "shells_with_the_same_sign_of_a": "3 of 3", "same_strongest_shell": true, "mean_change_in_the_largest_principal_value_percent": 19}}, "host_crystal": {"space_group": "P4_2/mnm", "primitive_cell_Å": ["0.0000 0.0000 2.9532", "4.5962 0.0000 0.0000", "0.0000 4.5962 0.0000"], "supercell_matrix": [[3, 0, 2], [-3, 2, 0], [-3, 0, 2]], "nearest_image_Å": 12.8}, "run_times": ["a rough start in PBEsol or PBEsol+U, an HSE06 relaxation, and the couplings in HSE06 and then in the three other methods, in VASP (144 atoms): 9,996 s on 16 vCPUs (AMD EPYC)."]}